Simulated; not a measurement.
{"formula": "Mn2OF3", "space_group": "Pnma", "property": "a calculation that gave no result", "of": {"calculation": "magnetocrystalline anisotropy", "settings": {"functional": "r2SCAN", "self-consistent": false}}, "method": {"name": "magnetocrystalline anisotropy, for the crystal as relaxed in r²SCAN+U (U = 1.7 eV on Mn)", "program": "dft"}, "notes": ["The remaining notes are on the crystal's structure and ground state.", "In our tests on five chlorides and bromides, the gap in r²SCAN with a U was up to 1.5 eV too narrow. We have tested no fluoride, whose gap may be several eV too narrow.", "r²SCAN+U can choose the wrong magnetic order, or give one to a crystal that really has none."], "caution": "The crystal's structure or ground state is in some doubt; see the notes after the results.", "structure": {"cell": {"a": 10.299, "b": 6.07, "c": 5.033}, "sites": [["Mn", "4a", 0, 0, 0], ["Mn", "4c", 0.2347, 0.25, 0.4774], ["O", "4c", 0.4265, 0.25, 0.3424], ["F", "4c", 0.0874, 0.25, 0.7519], ["F", "8d", 0.1623, 0.0104, 0.2145]], "relaxed_in": "r²SCAN+U (U = 1.7 eV on Mn)", "starting_structure": "a calculated one from the Materials Project"}, "ground_state": {"method": "r²SCAN+U", "program": "dft", "energy_above_hull_meV_per_atom": 57, "magnetic_order": "antiferromagnetic"}, "notes_on_the_results": {"notes": ["The anisotropy is not settled, since the spins' response to spin–orbit coupling comes out unstable. An unstable response may be the method's fault, or the calculated collinear order may be no minimum.", "The remaining notes are on the crystal's structure and ground state.", "Another structure of this formula, one from the Materials Project in space group Imma, lies 26 meV per atom below the crystal."]}, "run_times": {"this_calculation": ["r²SCAN single point with force-theorem magnetic anisotropy, stopped by an error, 3 runs (24 atoms, 32 k-points, spin-polarised): 37 s to 1.8 min each on 16 vCPUs, summing to 3.1 min."]}}